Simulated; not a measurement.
{"formula": "LuNi", "space_group": "Pnma", "property": "relaxed structure and ground state", "method": {"name": "r²SCAN0", "program": "dft", "in_general": "The crystal is relaxed with density functional theory in a plane-wave PAW code, using r²SCAN0, a hybrid of r²SCAN with a quarter of exact exchange, with spin. DFT starts from a learned potential's guess (PET-MAD or PET-OMat) where that lies near the starting structure, and from the starting structure too where the guess goes far. A few collinear magnetic orders are tried wherever a moment survives, and the relaxation keeps the starting symmetry unless such an order lowers it. All this is at 0 K, for perfectly ordered crystals, without zero-point energy, spin–orbit coupling, a Hubbard U or long-range dispersion forces. Here r²SCAN relaxes each crystal first and searches its magnetic orders. r²SCAN0 then relaxes it again on a coarser k-mesh, and its energy is corrected to the usual mesh by the change that r²SCAN shows between the two. In HSE06, where we tested it, that leaves an error of about 2 meV per atom in an insulator, and up to 20 in a metal. Where both functionals give a crystal no moments and a gap of over 0.15 eV, and r²SCAN shows that the coarser mesh displaces its structure, that is corrected in the same way.", "caveats": ["Elemental Ni's magnetic order and energy are in doubt, since its d orbitals have several states. In our tests in HSE06, a ferromagnet of lower symmetry lay 0.05 eV per atom below the cubic one that was compared."]}, "notes": ["r²SCAN0 began from r²SCAN's result, and ran on a coarser k-mesh. Its energy is corrected to the usual mesh by the change that r²SCAN shows between the two, which in a metal leaves it uncertain by 5 to 20 meV per atom.", "Elemental Ni's magnetic order and energy are in doubt, since its d orbitals have several states. In our tests in HSE06, a ferromagnet of lower symmetry lay 0.05 eV per atom below the cubic one that was compared."], "values": {"volume_Å3_per_atom": 18.56, "density_g_per_cm3": 10.46, "formation_energy_eV_per_atom": -0.323, "band_gap_eV": 0.0, "magnetic_order": "none"}, "structure": {"cell": {"a": 6.936, "b": 4.04, "c": 5.297}, "sites": [["Lu", "4c", 0.1812, 0.25, 0.1325], ["Ni", "4c", 0.0355, 0.25, 0.6271]], "relaxed_in": "r²SCAN0", "starting_structure": "a calculated one from the Materials Project", "before_relaxation": {"space_group": "Pnma", "cell": {"a": 6.887, "b": 4.015, "c": 5.297}, "sites": [["Lu", "4c", 0.1798, 0.25, 0.1321], ["Ni", "4c", 0.0355, 0.25, 0.626]]}}, "notes_on_the_results": {"notes": ["Relaxed LuNi: space group Pnma, 8 atoms in the primitive cell, 18.56 Å³ per atom, 10.46 g/cm³", "Neighbours: Lu has 7 Ni (1 at 2.81, 5 at 2.82 and 1 at 2.86 Å) and 6 Lu (4 at 3.47 and 2 at 3.52 Å). Ni has 2 Ni at 2.48 Å (109° apart) and 7 Lu (1 at 2.81, 5 at 2.82 and 1 at 2.86 Å).", "Formation energy: −0.323 eV per atom, from hcp Lu (space group P6_3/mmc, ferromagnetic in the lowest state that our search found in r²SCAN0, unlike the real metal) and fcc Ni (space group Fm-3m, antiferromagnetic in the lowest state that our search found in r²SCAN0, unlike the real metal).", "Magnetism: no moments. No lower state with moments came from a search in r²SCAN, or from a start with high spins in r²SCAN0.", "r²SCAN had relaxed the crystal to 18.42 Å³ per atom.", "Band gap (r²SCAN0): none, so it is a metal."]}, "run_times": {"this_calculation": ["r²SCAN single point, 12 runs (8 atoms): from 5 s (72 k-points) to 41 s (224 k-points, spin-polarised, light settings) on 4 vCPUs (AMD EPYC), summing to 4.9 min.", "r²SCAN single point, 2 runs (16 atoms, 128 k-points, spin-polarised, light settings): 14 to 16 s each on 16 vCPUs (AMD EPYC).", "r²SCAN relaxation (8 atoms, 280 k-points, 6 steps): 14 s on 16 vCPUs (AMD EPYC).", "r²SCAN0 single point, 3 runs (8 atoms, 72 k-points): from 1.8 min to 3.6 min (spin-polarised) on 16 vCPUs, summing to 8.5 min.", "r²SCAN0 relaxation (8 atoms, 72 k-points, 5 steps): 4.5 min on 16 vCPUs (AMD EPYC).", "Together these used 4.0 vCPU-hours."]}}